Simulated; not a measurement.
{"formula": "TlMnBr2Cl", "space_group": "P4/mmm", "property": "effective masses", "method": {"name": "r²SCAN+U+rVV10 without spin–orbit coupling or phonons, as the bare bands' conductivity masses, averaged over each edge's carriers at 300 K", "program": "The DFT code and BoltzTraP2 26.3.1", "known_error": "We have no test on magnets, whose masses depend strongly on the functional and the U."}, "notes": ["A carrier's mass is the harmonic mean over directions.", "The distance to the next band is the least at one k-point, among the states within 0.1 eV of the edge.", "Spin–orbit coupling on its heavy atoms can change the masses markedly.", "The moments are held in their order, which a real crystal may have lost at 300 K. Another order, even of nearly the same energy, can halve or double a heavy mass.", "These masses can depend strongly on the U, and with the same U two codes differed by a quarter in one of our tests. Real carriers in such a crystal may hop as small polarons, which are left out.", "The remaining notes are on the crystal's structure and ground state.", "In our tests on five chlorides and bromides, the gap in r²SCAN with a U was up to 1.5 eV too narrow.", "With spin–orbit coupling a gap in r²SCAN+U+rVV10 is usually too narrow, so it needn't be nearer the real one than the gap without.", "r²SCAN+U+rVV10 can choose the wrong magnetic order, or give one to a crystal that really has none."], "structure": {"cell": {"a": 5.319, "c": 4.907}, "sites": [["Tl", "1a", 0, 0, 0], ["Mn", "1d", 0.5, 0.5, 0.5], ["Br", "2e", 0, 0.5, 0.5], ["Cl", "1c", 0.5, 0.5, 0]], "relaxed_in": "r²SCAN+U+rVV10 (U = 1.7 eV on Mn)", "starting_structure": "a calculated one from the Alexandria database"}, "values": {"electron_mass_mₑ": 0.36, "electron_masses_by_direction_mₑ": {"in the ab plane": 0.4, "along c": 0.3}, "electron_density_of_states_mass_mₑ": 0.35, "effective_density_of_conduction_states_at_300_K_per_cm3": 5.3e+18, "distance_to_the_next_conduction_band_of_its_spin_eV": 0.46, "hole_mass_mₑ": 1.7, "hole_masses_by_direction_mₑ": {"in the ab plane": 1.4, "along c": 3.1}, "hole_density_of_states_mass_mₑ": 6.3, "effective_density_of_valence_states_at_300_K_per_cm3": 4e+20, "distance_to_the_next_valence_band_of_its_spin_eV": 0.01}, "ground_state": {"method": "r²SCAN+U+rVV10", "program": "dft", "energy_above_hull_meV_per_atom": 41, "magnetic_order": "antiferromagnetic"}, "notes_on_the_results": {"notes": ["The magnetic cell is twice as large as the crystal's primitive cell. That folds the bands, so the next band can be the same one, brought from another wavevector."]}, "run_times": {"this_property": ["r²SCAN+U+rVV10 single point with band energies, 6 runs (10 atoms, 5×5×5 k-mesh, spin-polarised): from 8 s (bands at 27 k-points) to 38 s (bands at 320 k-points) on 16 vCPUs, summing to 2.3 min.", "BoltzTraP2, band interpolation and Boltzmann transport (10 atoms, 12 bands, 662 irreducible k-points): 16 s on 4 vCPUs (AMD EPYC).", "Together these used 38 vCPU-minutes."]}}